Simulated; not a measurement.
{"formula": "RhSn", "space_group": "P6/mmm", "property": "plasma frequency and Fermi velocity", "method": {"name": "r²SCAN", "program": "The DFT code and BoltzTraP2 26.3.1", "known_error": "In our tests on 28 metals, its plasma frequencies missed the measured ones by 13% in the median and were mostly too high, most of all in the magnets Fe and FeSn, at 1.7 and 2.6 times the measured."}, "notes": ["BoltzTraP2 interpolated the bands from 363 irreducible k-points. The sums over the Fermi surface are at 300 K, without spin–orbit coupling. The plasma frequency is Drude's, unscreened. All electrons are taken to have one mean free path λ, which isn't calculated. Correlations that make electrons heavier are left out."], "caution": "The crystal's structure or ground state is in some doubt; see the notes after the results.", "structure": {"cell": {"a": 5.583, "c": 4.311}, "sites": [["Rh", "3f", 0.5, 0, 0], ["Sn", "1a", 0, 0, 0], ["Sn", "2d", "1/3", "2/3", 0.5]], "relaxed_in": "r²SCAN", "starting_structure": "a calculated one from the Alexandria database"}, "values": {"plasma_frequency_eV": 5.44, "rms_fermi_velocity_1e5_m_per_s": 8.96, "resistivity_times_mean_free_path_1e-16_ohm_m2": 15.4, "lowest_plasma_frequency_eV": 2.62, "highest_plasma_frequency_eV": 8.67, "resistivity_times_mean_free_path_along_best_axis_1e-16_ohm_m2": 6.27, "resistivity_times_mean_free_path_along_worst_axis_1e-16_ohm_m2": 56.0}, "ground_state": {"method": "r²SCAN", "program": "dft", "energy_above_hull_meV_per_atom": 18, "magnetic_order": "none"}, "notes_on_the_results": {"notes": ["The plasma frequency is 2.62 eV in the ab plane and 8.67 along c, with a root mean square of 5.44. On their own k-mesh, these sums have 0.27 states per eV and atom at the Fermi level.", "The resistivity times λ is 56.0 × 10⁻¹⁶ Ω m² in the ab plane and 6.27 along c, with a harmonic mean of 15.4.", "The remaining notes are on the crystal's structure and ground state.", "The crystal lies 18 meV per atom above another structure of this formula, one built by analogy with a form of RhGe, in space group Pnma."]}, "run_times": {"this_property": ["r²SCAN single point with band energies, 2 runs (6 atoms, 441 k-points): 15 s (bands at 72 k-points) and 17 s (bands at 152 k-points) on 4 vCPUs (Intel Xeon).", "r²SCAN single point with band energies, 3 runs (6 atoms, 441 k-points): from 9 s (bands at 363 k-points) to 14 s (bands at 320 k-points) on 16 vCPUs (Intel Xeon), summing to 34 s.", "BoltzTraP2, band interpolation and Boltzmann transport, 3 runs (6 atoms, 4 bands): from 6 s (72 irreducible k-points) to 8 s (152 irreducible k-points) on 4 vCPUs (AMD EPYC), summing to 21 s.", "Together these used 13 vCPU-minutes."]}}